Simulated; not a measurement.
{"formula": "Ti2VO4", "space_group": "Fdd2", "property": "electric field gradients and quadrupole couplings", "method": {"name": "r²SCAN+U (U = 1.4 eV on Ti and 1 eV on V)", "program": "dft", "known_error": "In our tests on 74 crystals, none a known magnet or with a U, 83 quadrupole couplings lay typically 10% from the measured ones, but small ones can be far off, and in four salts with nearly degenerate d orbitals Fe's Mössbauer splittings were mostly 1.6 to 3 times too large."}, "notes": ["The gradients are for atoms at rest. Vzz is the tensor's principal value of largest size. A coupling is the size of eQVzz/h, for the isotope's tabulated quadrupole moment Q (Stone, IAEA, INDC(NDS)-0833, 2021). A site's number counts its element's sites in the structure's order.", "The gradients are those of the magnetic state, whose order, uneven filling of the orbitals or slight distortion can give a site a gradient or an asymmetry that the structure's symmetry forbids. Where it makes a site's atoms differ, the largest is given. An NQR line leaves out the hyperfine field of that order, which would split it.", "The remaining notes are on the crystal's structure and ground state.", "In our tests on oxides, the gap in r²SCAN with a U missed measured ones by 0.5 eV on average, and was about as often too wide as too narrow.", "r²SCAN+U can choose the wrong magnetic order, or give one to a crystal that really has none."], "caution": "Some of these results are doubtful; see the notes after them.", "structure": {"cell": {"a": 9.823, "b": 9.999, "c": 6.056}, "sites": [["Ti", "16b", 0.027, 0.2547, 0], ["V", "8a", 0, 0, 0.2346], ["O", "16b", 0.1025, 0.3315, 0.2665], ["O", "16b", 0.1226, 0.3312, 0.7272]], "relaxed_in": "r²SCAN+U (U = 1.4 eV on Ti and 1 eV on V)", "starting_structure": "a calculated one from the Alexandria database"}, "values": {"sites": {"Ti": {"Vzz_1e21_V_per_m2": 3.01, "asymmetry": 0.89, "isotope": "49Ti", "quadrupole_coupling_size_MHz": 18.0, "highest_NQR_line_MHz": 3.53}, "V": {"Vzz_1e21_V_per_m2": -1.23, "asymmetry": 0.06, "Vzz_axis": "towards a neighbouring O", "isotope": "51V", "quadrupole_coupling_size_MHz": 1.55, "highest_NQR_line_MHz": 0.332}, "O1": {"Vzz_1e21_V_per_m2": -2.29, "asymmetry": 0.59, "isotope": "17O", "quadrupole_coupling_size_MHz": 1.42, "highest_NQR_line_MHz": 0.402}, "O2": {"Vzz_1e21_V_per_m2": -2.39, "asymmetry": 0.75, "isotope": "17O", "quadrupole_coupling_size_MHz": 1.48, "highest_NQR_line_MHz": 0.409}}}, "ground_state": {"method": "r²SCAN+U", "program": "dft", "energy_above_hull_meV_per_atom": 49, "magnetic_order": "ferrimagnetic"}, "notes_on_the_results": {"notes": ["Among the atoms of V, Vzz lies along 2 different directions.", "By Löwdin's projections, V's d orbitals hold 3.63 electrons, and dxy + dx²−y² − (dxz + dyz)/2 − dz² is −0.01, with z along the axis of Vzz. These counts move charge from anions to cations, so they compare only between sites with like neighbours, and to about 0.03 electron. A positive imbalance makes Vzz more positive, but uneven p orbitals, which aren't counted, often outweigh it.", "Where the asymmetry is near 1, Vzz's sign and axis say little.", "The remaining notes are on the crystal's structure and ground state.", "The lowest calculated mixture of competing phases rests on the fitted energy of V, with which that metal's compounds are usually off by 0.1 eV for each of its atoms, and seldom by over 0.3. Alloys and other metal-rich compounds of V are left out in r²SCAN+U, and one of them might lower the mixture.", "The electrons with a U may settle in several states, and this is the lowest that a search found in this cell."]}, "run_times": {"this_property": ["r²SCAN+U single point with electric field gradients (14 atoms, 256 k-points, spin-polarised): 29 s on 16 vCPUs (AMD EPYC).", "r²SCAN+U single point (14 atoms, 256 k-points, spin-polarised): 33 s on 16 vCPUs (AMD EPYC).", "Together these used 17 vCPU-minutes."]}}